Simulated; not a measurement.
{"formula": "Na3Pt10Si5", "space_group": "R32", "property": "relaxed structure and formation energy", "method": {"name": "r²SCAN", "program": "our DFT code", "known_error": "On alloys and other crystals with few anions or none in our tests, it missed measured formation enthalpies by 0.05 eV per atom and volumes by 1.5% on average. Its competing phases and elements may have used one too. Put on one zero, their energies agreed within 0.13 meV per atom in nine of ten, but about one magnetic run in fifty ended in another state."}, "notes": ["A learned potential took the relaxation's first steps, and DFT finished it. No distortion of lower symmetry was looked for, except any that an order of spins or orbitals brings, so the crystal may be unstable against one.", "The values with spin–orbit coupling rest on a further run, with no atom moved. All the others leave it out. In our tests on six compounds, our DFT code and VASP differed by 0.01 eV per atom on average in the coupling's effect on the formation energy.", "The hull is built from a list of measured and predicted phases of these elements, in the same method. Most of those were relaxed by a learned potential and then loosely by DFT, which in a few left the potential's cell as it was.", "In our tests the cohesive energies of 22 transition metals missed by 0.4 eV per atom on average, and a compound carries its elements' errors in proportion.", "The states at the Fermi level are averaged over about 0.1 eV.", "A label such as Pt1 counts that element's sites, in the structure's order.", "The formation energy is relative to bcc Na, fcc Pt and diamond Si.", "Our list of phases has no other structure of this formula, so none was compared."], "values": {"formation_energy_eV_per_atom": -0.722, "energy_above_hull_meV_per_atom": 0, "cohesive_energy_eV_per_atom": 5.35, "band_gap_eV": 0.0, "states_at_fermi_level_per_eV_per_atom": 0.35, "unenhanced_sommerfeld_coefficient_mJ_per_K2_per_mol_of_atoms": 0.82, "density_g_per_cm3": 11.77, "volume_Å3_per_atom": 16.93, "magnetic_order": "none", "formation_energy_with_spin_orbit_eV_per_atom": -0.686, "band_gap_with_spin_orbit_eV": 0.0, "states_at_fermi_level_with_spin_orbit_per_eV_per_atom": 0.33, "dimensions_of_bonding": 3, "is_polar": false, "nearest_neighbours_Å": {"Pt–Si": 2.36, "Na–Pt": 2.9}, "neighbours": {"Na": "8 Pt at 2.90 to 3.45 Å, 4 Si (2 at 3.24 and 2 at 3.30 Å) and 2 Na at 3.43 Å", "Pt1": "3 Si at 2.52 Å and 6 Pt at 2.87 Å", "Pt2": "4 Si (2 at 2.39 and 2 at 2.57 Å), 4 Pt (2 at 2.81 and 2 at 2.85 Å) and 4 Na (2 at 3.20 and 2 at 3.45 Å)", "Pt3": "3 Si (1 at 2.36, 1 at 2.43 and 1 at 2.44 Å), 6 Pt at 2.81 to 3.02 Å and 2 Na at 2.90 and 3.19 Å", "Si1": "6 Pt (3 at 2.36 and 3 at 2.39 Å), 1 Si at 2.46 Å and 3 Na at 3.30 Å", "Si2": "7 Pt at 2.43 to 2.57 Å and 2 Na at 3.24 Å"}, "lowest_mixture_of_other_formulas": [{"formula": "Pt2Si", "space_group": "I4/mmm", "share_of_atoms": 0.333, "formation_energy_eV_per_atom": -0.769, "structure_is_from": "the Materials Project"}, {"formula": "NaPt3Si2", "space_group": "Imm2", "share_of_atoms": 0.333, "formation_energy_eV_per_atom": -0.728, "structure_is_by_analogy": true}, {"formula": "Na2Pt3Si", "space_group": "R-3m", "share_of_atoms": 0.333, "formation_energy_eV_per_atom": -0.618, "structure_is_from": "OQMD"}], "energy_above_that_mixture_meV_per_atom": -17}, "structure": {"cell": {"a": 10.181, "c": 10.186}, "sites": [["Na", "9d", 0.6403, 0, 0], ["Pt", "3a", 0, 0, 0], ["Pt", "9e", 0.2017, 0, 0.5], ["Pt", "18f", 0.0318, 0.185, 0.7766], ["Si", "6c", 0, 0, 0.3792], ["Si", "9d", 0.2472, 0, 0]], "relaxed_in": "r²SCAN", "before_relaxation": {"source": "a calculated one from the Open Quantum Materials Database", "space_group": "R32", "cell": {"a": 10.265, "c": 10.247}, "sites": [["Na", "9d", 0.6431, 0, 0], ["Pt", "3a", 0, 0, 0], ["Pt", "9e", 0.2008, 0, 0.5], ["Pt", "18f", 0.0308, 0.1847, 0.7768], ["Si", "6c", 0, 0, 0.3785], ["Si", "9d", 0.2478, 0, 0]]}}, "notes_on_the_results": {"notes": ["The relaxed crystal is itself among the listed phases, one from OQMD.", "No lower state came from starting with parallel spins."]}, "run_times": {"relaxation_and_ground_state": ["Our DFT code, r²SCAN single point, 2 runs (18 atoms): 25 s (128 k-points, light settings) and 35 s (54 k-points, spin-polarised) on 4 vCPUs (AMD EPYC).", "Our DFT code, r²SCAN single point, 3 runs (18 atoms): from 12 s (320 k-points) to 15 s (128 k-points, spin-polarised, light settings) on 16 vCPUs (AMD EPYC), summing to 39 s.", "Our DFT code, r²SCAN relaxation (18 atoms, 175 k-points, 5 steps): 21 s on 16 vCPUs (AMD EPYC).", "Our DFT code, r²SCAN single point with band energies (18 atoms, 160 k-points, bands at 94 k-points): 28 s on 16 vCPUs (AMD EPYC).", "Our DFT code, r²SCAN single point with density of states (18 atoms, 80 k-points, 640-point k-mesh for the density of states): 20 s on 16 vCPUs (AMD EPYC).", "Our DFT code, r²SCAN+SOC single point with density of states (18 atoms, 80 k-points, 640-point k-mesh for the density of states): 77 s on 16 vCPUs (AMD EPYC).", "Together these used 53 vCPU-minutes."]}}